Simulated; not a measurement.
{"formula": "Rh6In5Al", "space_group": "Cmmm", "property": "relaxed structure and formation energy", "method": {"name": "r²SCAN", "program": "dft", "known_error": "On alloys and other crystals with few anions or none in our tests, it missed measured formation enthalpies by 0.05 eV per atom and volumes by 1.5% on average. Its competing phases and elements may have used any of our builds. Put on one zero, their energies agreed within 0.13 meV per atom in nine of ten, but about one magnetic run in fifty ended in another state."}, "notes": ["A learned potential took the relaxation's first steps, and DFT finished it. No distortion of lower symmetry was looked for, except any that an order of spins or orbitals brings, so the crystal may be unstable against one.", "The hull is built from a list of measured and predicted phases of these elements, in the same method. Most of those were relaxed by a learned potential and then loosely by DFT, which in a few left the potential's cell as it was.", "In our tests the cohesive energies of 22 transition metals missed by 0.4 eV per atom on average, and a compound carries its elements' errors in proportion.", "The states at the Fermi level are averaged over about 0.1 eV.", "A label such as Rh1 counts that element's sites, in the structure's order.", "The formation energy is relative to fcc Rh, tetragonal In and fcc Al.", "Our list of phases has no other structure of this formula, so none was compared."], "values": {"formation_energy_eV_per_atom": -0.589, "energy_above_hull_meV_per_atom": 35, "cohesive_energy_eV_per_atom": 4.61, "band_gap_eV": 0.0, "states_at_fermi_level_per_eV_per_atom": 0.54, "unenhanced_sommerfeld_coefficient_mJ_per_K2_per_mol_of_atoms": 1.27, "density_g_per_cm3": 10.57, "volume_Å3_per_atom": 15.95, "magnetic_order": "none", "dimensions_of_bonding": 3, "is_polar": false, "nearest_neighbours_Å": {"Rh–Al": 2.66, "Rh–In": 2.71}, "neighbours": {"Rh1": "2 Al at 2.71 Å, 6 In (2 at 2.72, 2 at 2.78 and 2 at 2.79 Å) and 5 Rh (1 at 3.02 and 4 at 3.13 Å)", "Rh2": "1 Al at 2.66 Å, 7 In at 2.71 to 2.82 Å and 6 Rh at 3.08 to 3.29 Å", "In1": "8 Rh (4 at 2.71 and 4 at 2.78 Å), 2 Al at 3.16 Å and 4 In at 3.19 Å", "In2": "8 Rh (4 at 2.77, 2 at 2.79 and 2 at 2.82 Å) and 6 In (4 at 3.16 and 2 at 3.19 Å)", "In3": "8 Rh (2 at 2.72, 4 at 2.73 and 2 at 2.79 Å), 4 In (2 at 3.16 and 2 at 3.17 Å) and 2 Al at 3.18 Å", "Al": "8 Rh (4 at 2.66 and 4 at 2.71 Å) and 6 In (2 at 3.16 and 4 at 3.18 Å)"}, "lowest_mixture_of_other_formulas": [{"formula": "RhIn", "space_group": "Pm-3m", "share_of_atoms": 0.833, "formation_energy_eV_per_atom": -0.515, "structure_is_from": "the Materials Project"}, {"formula": "RhAl", "space_group": "Pm-3m", "share_of_atoms": 0.167, "formation_energy_eV_per_atom": -1.167, "structure_is_from": "the Materials Project"}], "energy_above_that_mixture_meV_per_atom": 35}, "structure": {"cell": {"a": 4.494, "b": 13.497, "c": 6.312}, "sites": [["Rh", "4k", 0, 0, 0.2604], ["Rh", "8n", 0, 0.339, 0.2557], ["In", "2b", 0.5, 0, 0], ["In", "4i", 0, 0.1675, 0], ["In", "4j", 0, 0.1671, 0.5], ["Al", "2c", 0.5, 0, 0.5]], "relaxed_in": "r²SCAN", "before_relaxation": {"source": "a calculated one from the Alexandria database", "space_group": "Cmmm", "cell": {"a": 4.435, "b": 13.32, "c": 6.671}, "sites": [["Rh", "4k", 0, 0, 0.2631], ["Rh", "8n", 0, 0.3383, 0.2569], ["In", "2b", 0.5, 0, 0], ["In", "4i", 0, 0.1669, 0], ["In", "4j", 0, 0.1667, 0.5], ["Al", "2c", 0.5, 0, 0.5]]}}, "notes_on_the_results": {"notes": ["No lower state came from starting with parallel spins."]}, "run_times": {"relaxation_and_ground_state": ["The learned potential PET-MAD, first guess at the structure, which DFT may not use (12 atoms): 11 s on 4 vCPUs (Intel Xeon).", "r²SCAN single point, 4 runs (12 atoms): from 11 s (162 k-points, light settings) to 22 s (162 k-points, spin-polarised, light settings) on 4 vCPUs (AMD EPYC), summing to 66 s.", "r²SCAN single point (12 atoms, 480 k-points): 8 s on 16 vCPUs (AMD EPYC).", "r²SCAN relaxation (12 atoms, 192 k-points, 7 steps): 14 s on 16 vCPUs (AMD EPYC).", "r²SCAN single point with band energies (12 atoms, 216 k-points, bands at 214 k-points): 13 s on 16 vCPUs (AMD EPYC).", "Together these used 14 vCPU-minutes."]}}